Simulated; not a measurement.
{"material": "Ru(0001) on HfSiO₄(101) (zircon structure)", "family": "metal films on oxides and halides", "design": {"metal": "Ru(0001)", "substrate": "HfSiO4(101)"}, "interface": "Ru(0001) on HfSiO₄(101) (zircon structure)", "metal_structure": "hcp", "model": "A clean film on a clean face, at 0 K. It is strained to a common cell with at least six of its atoms to a layer, and never to a smaller one or a multiple of that, even where the two lattices match, so it usually meets the face at many different sites. The work of adhesion is the work to part them, or twice the metal's surface energy if that is less. The contact angle follows from it by the Young–Dupré equation.", "method": "r²SCAN+rVV10 with PAW at 450 eV, in the DFT code. The learned potential PET-MAD searched for the face's reconstruction and the film's placing, and DFT relaxed the lowest that it found, with the ceramic's lower half held and the film's outer layers rigid. There is no dipole correction. Each material's crystal and surface energy, and an insulator's band edges, were calculated once beforehand, and aren't among this design's timed runs.", "check_against_measurements": {"summary": "The work of adhesion was compared with published wetting, mostly read at second hand (Harding 1970, Ogino 1973, Li 1992, Gladkikh 2015, and others). Nearly all is of liquid drops, whose works were divided by 0.78, the median ratio of the liquids' measured tensions to the calculated surface energies. On 46 pairs, changes were 0.73 J/m² off, against 0.84 for predicting none, but changes of substrate alone were no better than predicting none, and Fe, Co and Ni on silica came out about 1 J/m² too low. So the least change is supported only for a change of metal. A single contact angle, fitted to all pairs, does better, at 0.60. Pairs that reacted in the laboratory were left out, though some are allowed here, such as Ti on MgO. The angle was not scored, and the height and the barrier are unchecked. Three pairs that were found later, on Y₂O₃ and BaTiO₃, were missed by 0.4 to 0.6 J/m², and leave those figures nearly as they are. Only 16 of the listed crystals were compared, so the rest are unchecked, as are films of Sb, Bi and compounds.", "properties": {"work of adhesion": {"bar": "missed, with an error in a change of 0.73 J/m² where at most 0.45 was allowed, and 73% of signs right where 80% were needed", "least_change_taken_as_resolved": "0.8 J/m²"}}, "failed": {"a work of adhesion's change between two substrates": "an error in a change of 0.68 J/m², against a bar of 0.45 and 0.60 for predicting no change"}}, "work_of_adhesion_J_per_m2": 1.39, "work_to_part_J_per_m2": 1.39, "work_to_part_before_sides_relax_J_per_m2": 1.73, "work_to_part_by_PET_MAD_J_per_m2": 0.85, "given_back_as_sides_relax_J_per_m2": {"film": 0.13, "ceramic": 0.22}, "contact_angle_degrees": 125, "metal_surface_energy_J_per_m2": 3.24, "ceramic_surface_energy_mean_of_both_faces_J_per_m2": 2.01, "first_layer_above_highest_ceramic_atom_angstrom": 2.23, "first_layer_to_nearest_ceramic_atom": {"Ru–Hf": {"least_angstrom": 2.57, "mean_angstrom": 3.2, "film_atoms": 14, "film_atoms_near_the_least": 4, "near_means_within_angstrom": 0.35}, "Ru–O": {"least_angstrom": 2.26, "mean_angstrom": 2.72, "film_atoms": 14, "film_atoms_near_the_least": 7, "near_means_within_angstrom": 0.35}, "Ru–Si": {"least_angstrom": 3.15, "mean_angstrom": 3.74, "film_atoms": 14, "film_atoms_near_the_least": 5, "near_means_within_angstrom": 0.35}}, "in_the_top_angstrom_of_a_cell_of_the_bare_face": "4 O, 1 Hf and 1 Si", "area_angstrom2": 87.4, "film_principal_strains": [0.0311, -0.0381], "angle_as_laid_between_film_shortest_in_plane_bond_and_face_shortest_repeat_degrees": 0.0, "k_mesh": [5, 2, 1], "electron_barrier_with_HSE06_edges_eV": 3.68, "ceramic_HSE06_gap_on_its_mesh_eV": 7.3, "barrier_range_over_the_middle_atoms_eV": 1.07, "barrier_definition": "The bulk's HSE06 conduction edge, lined up on the electrostatic potential at the slab's middle atoms, less the slab's r²SCAN+rVV10 Fermi level. The range is the span of those atoms' line-ups. That span is between single sites of a thin, relaxed slab, and isn't the mean's error. In 173 test designs the innermost atoms alone moved the mean by at most about 0.25 eV.", "bulk_HSE06_and_r2SCAN_edges_seconds_on_16_CPUs": 36, "structure_relaxed_by_PET_MAD": {"cell_angstrom": [[5.518, 0.0, 0.0], [0.684, 15.834, 0.0], [0.0, 0.0, 27.034]], "elements": ["Hf", "Hf", "Hf", "O", "O", "O", "O", "O", "O", "O", "O", "O", "O", "O", "O", "Si", "Si", "Si", "Si", "Si", "Si", "O", "O", "O", "O", "O", "O", "O", "O", "O", "O", "O", "O", "Hf", "Hf", "Hf", "Hf", "Hf", "Hf", "O", "O", "O", "O", "O", "O", "O", "O", "O", "O", "O", "O", "Si", "Si", "Si", "Si", "Si", "Si", "O", "O", "O", "O", "O", "O", "O", "O", "O", "O", "O", "O", "Hf", "Hf", "Hf", "Ru", "Ru", "Ru", "Ru", "Ru", "Ru", "Ru", "Ru", "Ru", "Ru", "Ru", "Ru", "Ru", "Ru", "Ru", "Ru", "Ru", "Ru", "Ru", "Ru", "Ru", "Ru", "Ru", "Ru", "Ru", "Ru", "Ru", "Ru", "Ru", "Ru", "Ru", "Ru", "Ru", "Ru", "Ru", "Ru", "Ru", "Ru", "Ru", "Ru", "Ru", "Ru", "Ru", "Ru", "Ru", "Ru", "Ru", "Ru", "Ru", "Ru", "Ru", "Ru", "Ru", "Ru", "Ru", "Ru"], "positions_angstrom": [[0.787, 1.461, 5.626], [4.694, 6.739, 5.626], [3.083, 12.017, 5.626], [1.772, 3.197, 5.501], [5.679, 8.475, 5.501], [4.068, 13.753, 5.501], [3.321, 5.29, 5.5], [1.71, 10.568, 5.5], [4.933, 0.012, 5.5], [4.683, 2.662, 5.895], [3.071, 7.94, 5.895], [1.46, 13.218, 5.895], [2.343, 0.309, 6.289], [0.731, 5.587, 6.289], [4.638, 10.865, 6.289], [2.073, 4.594, 6.246], [0.462, 9.872, 6.246], [4.368, 15.15, 6.246], [4.738, 2.62, 7.476], [3.127, 7.898, 7.476], [1.516, 13.176, 7.476], [0.556, 1.631, 7.64], [4.463, 6.909, 7.64], [2.851, 12.187, 7.64], [2.191, 4.507, 7.919], [0.579, 9.785, 7.919], [4.486, 15.063, 7.919], [3.47, 2.039, 8.279], [1.858, 7.317, 8.279], [5.765, 12.595, 8.279], [4.924, 4.003, 8.279], [3.313, 9.281, 8.279], [1.701, 14.559, 8.279], [2.064, 0.515, 8.593], [0.452, 5.793, 8.593], [4.359, 11.071, 8.593], [3.164, 3.797, 9.638], [1.541, 9.077, 9.63], [5.422, 14.36, 9.641], [0.294, 0.286, 10.001], [4.226, 5.574, 9.969], [2.612, 10.856, 10.033], [1.778, 2.243, 10.055], [5.669, 7.548, 9.983], [4.038, 12.84, 10.018], [1.425, 5.085, 10.398], [5.358, 10.366, 10.327], [3.693, 15.636, 10.395], [4.701, 2.695, 10.646], [3.04, 7.912, 10.631], [1.393, 13.236, 10.655], [0.459, 1.677, 10.804], [4.386, 6.967, 10.772], [2.738, 12.278, 10.8], [1.668, 4.945, 12.023], [5.462, 10.223, 11.968], [3.787, 15.585, 12.053], [3.014, 4.038, 11.879], [1.252, 9.232, 11.941], [5.114, 14.612, 12.065], [0.443, 1.542, 12.408], [4.499, 6.888, 12.36], [2.815, 12.267, 12.401], [0.555, 4.179, 12.912], [4.174, 9.576, 12.679], [2.516, 14.958, 12.868], [3.261, 1.195, 12.817], [1.943, 6.28, 12.903], [5.685, 11.58, 12.815], [4.443, 2.877, 12.747], [2.802, 8.129, 12.699], [1.122, 13.421, 12.754], [9.23, 12.978, 15.177], [6.416, 13.024, 15.354], [7.917, 10.778, 15.189], [9.419, 8.542, 15.214], [5.247, 10.79, 15.145], [6.615, 8.538, 15.199], [8.023, 6.249, 15.081], [9.516, 4.027, 15.222], [5.269, 6.266, 15.144], [6.713, 3.979, 15.076], [8.378, 1.666, 15.039], [5.65, 1.616, 15.114], [7.777, 15.219, 15.077], [4.992, 15.232, 15.194], [7.862, 13.755, 17.263], [5.001, 13.76, 17.296], [6.544, 11.452, 17.295], [8.001, 9.221, 17.253], [9.314, 11.471, 17.254], [5.25, 9.229, 17.285], [6.711, 6.957, 17.218], [8.133, 4.708, 17.211], [9.456, 6.945, 17.205], [5.452, 4.697, 17.228], [6.952, 2.434, 17.162], [9.7, 2.41, 17.194], [6.373, 15.986, 17.229], [9.076, 16.026, 17.203], [9.208, 13.011, 19.406], [6.449, 13.011, 19.406], [7.928, 10.749, 19.406], [9.407, 8.487, 19.406], [5.168, 10.749, 19.406], [6.648, 8.487, 19.406], [8.126, 6.225, 19.406], [9.605, 3.963, 19.406], [5.367, 6.225, 19.406], [6.846, 3.963, 19.406], [8.325, 1.701, 19.406], [5.566, 1.701, 19.406], [7.729, 15.273, 19.406], [4.97, 15.273, 19.406], [7.795, 13.765, 21.534], [5.036, 13.765, 21.534], [6.515, 11.503, 21.534], [7.994, 9.241, 21.534], [9.274, 11.503, 21.534], [5.235, 9.241, 21.534], [6.714, 6.979, 21.534], [8.193, 4.717, 21.534], [9.473, 6.979, 21.534], [5.434, 4.717, 21.534], [6.912, 2.455, 21.534], [9.672, 2.455, 21.534], [6.316, 16.027, 21.534], [9.076, 16.027, 21.534]]}, "structure_relaxed_by_DFT": {"cell_angstrom": [[5.518, 0.0, 0.0], [0.684, 15.834, 0.0], [0.0, 0.0, 27.034]], "elements": ["Hf", "Hf", "Hf", "O", "O", "O", "O", "O", "O", "O", "O", "O", "O", "O", "O", "Si", "Si", "Si", "Si", "Si", "Si", "O", "O", "O", "O", "O", "O", "O", "O", "O", "O", "O", "O", "Hf", "Hf", "Hf", "Hf", "Hf", "Hf", "O", "O", "O", "O", "O", "O", "O", "O", "O", "O", "O", "O", "Si", "Si", "Si", "Si", "Si", "Si", "O", "O", "O", "O", "O", "O", "O", "O", "O", "O", "O", "O", "Hf", "Hf", "Hf", "Ru", "Ru", "Ru", "Ru", "Ru", "Ru", "Ru", "Ru", "Ru", "Ru", "Ru", "Ru", "Ru", "Ru", "Ru", "Ru", "Ru", "Ru", "Ru", "Ru", "Ru", "Ru", "Ru", "Ru", "Ru", "Ru", "Ru", "Ru", "Ru", "Ru", "Ru", "Ru", "Ru", "Ru", "Ru", "Ru", "Ru", "Ru", "Ru", "Ru", "Ru", "Ru", "Ru", "Ru", "Ru", "Ru", "Ru", "Ru", "Ru", "Ru", "Ru", "Ru", "Ru", "Ru", "Ru", "Ru"], "positions_angstrom": [[0.787, 1.461, 5.626], [4.694, 6.739, 5.626], [3.083, 12.017, 5.626], [1.772, 3.197, 5.501], [5.679, 8.475, 5.501], [4.068, 13.753, 5.501], [3.321, 5.29, 5.5], [1.71, 10.568, 5.5], [4.933, 0.012, 5.5], [4.683, 2.662, 5.895], [3.071, 7.94, 5.895], [1.46, 13.218, 5.895], [2.343, 0.309, 6.289], [0.731, 5.587, 6.289], [4.638, 10.865, 6.289], [2.073, 4.594, 6.246], [0.462, 9.872, 6.246], [4.368, 15.15, 6.246], [4.738, 2.62, 7.476], [3.127, 7.898, 7.476], [1.516, 13.176, 7.476], [0.556, 1.631, 7.64], [4.463, 6.909, 7.64], [2.851, 12.187, 7.64], [2.191, 4.507, 7.919], [0.579, 9.785, 7.919], [4.486, 15.063, 7.919], [3.47, 2.039, 8.279], [1.858, 7.317, 8.279], [5.765, 12.595, 8.279], [4.924, 4.003, 8.279], [3.313, 9.281, 8.279], [1.701, 14.559, 8.279], [2.064, 0.515, 8.593], [0.452, 5.793, 8.593], [4.359, 11.071, 8.593], [3.173, 3.779, 9.641], [1.542, 9.062, 9.638], [5.432, 14.352, 9.651], [0.304, 0.276, 10.022], [4.218, 5.569, 9.957], [2.59, 10.85, 10.01], [1.783, 2.224, 10.066], [5.673, 7.527, 9.985], [4.044, 12.82, 10.015], [1.411, 5.074, 10.355], [5.297, 10.317, 10.335], [3.7, 15.625, 10.357], [4.713, 2.682, 10.631], [3.054, 7.92, 10.614], [1.402, 13.221, 10.621], [0.465, 1.667, 10.836], [4.382, 6.954, 10.775], [2.735, 12.261, 10.792], [1.645, 4.926, 11.973], [5.44, 10.176, 11.974], [3.79, 15.57, 12.012], [2.989, 4.019, 11.834], [1.254, 9.22, 11.903], [5.116, 14.597, 12.028], [0.432, 1.55, 12.452], [4.475, 6.854, 12.363], [2.8, 12.219, 12.395], [0.526, 4.176, 12.854], [4.216, 9.484, 12.785], [2.509, 14.931, 12.789], [3.271, 1.178, 12.763], [1.914, 6.268, 12.83], [5.657, 11.551, 12.782], [4.41, 2.895, 12.744], [2.76, 8.092, 12.698], [1.117, 13.395, 12.738], [9.249, 13.016, 15.123], [6.435, 13.08, 15.283], [7.925, 10.811, 15.123], [9.459, 8.613, 15.099], [5.303, 10.846, 15.05], [6.637, 8.567, 15.12], [8.047, 6.266, 15.036], [9.534, 4.057, 15.151], [5.305, 6.287, 15.049], [6.749, 4.011, 15.041], [8.366, 1.695, 14.999], [5.702, 1.629, 15.019], [7.81, 15.236, 15.02], [4.994, 15.275, 15.13], [7.861, 13.779, 17.189], [5.034, 13.796, 17.211], [6.566, 11.499, 17.203], [8.017, 9.242, 17.146], [9.329, 11.502, 17.169], [5.284, 9.254, 17.205], [6.718, 6.996, 17.139], [8.198, 4.729, 17.165], [9.48, 7.0, 17.089], [5.443, 4.733, 17.157], [6.958, 2.463, 17.085], [9.722, 2.458, 17.102], [6.369, 16.032, 17.139], [9.109, 16.059, 17.153], [9.221, 13.04, 19.288], [6.462, 13.04, 19.288], [7.941, 10.778, 19.288], [9.42, 8.516, 19.288], [5.181, 10.778, 19.288], [6.66, 8.516, 19.288], [8.139, 6.254, 19.288], [9.618, 3.992, 19.288], [5.38, 6.254, 19.288], [6.859, 3.992, 19.288], [8.338, 1.73, 19.288], [5.579, 1.73, 19.288], [7.742, 15.302, 19.288], [4.983, 15.302, 19.288], [7.808, 13.794, 21.416], [5.049, 13.794, 21.416], [6.528, 11.532, 21.416], [8.007, 9.27, 21.416], [9.287, 11.532, 21.416], [5.248, 9.27, 21.416], [6.727, 7.008, 21.416], [8.206, 4.746, 21.416], [9.486, 7.008, 21.416], [5.446, 4.746, 21.416], [6.925, 2.484, 21.416], [9.685, 2.484, 21.416], [6.329, 16.056, 21.416], [9.088, 16.056, 21.416]]}, "run_times": ["search of a film's placings with PET-MAD (128 atoms): 87 s on 16 vCPUs (AMD EPYC).", "r²SCAN+rVV10 relaxation of a slab, 5 runs (56 to 128 atoms): 55 to 786 s each on 16 vCPUs (AMD EPYC, Intel Xeon).", "r²SCAN+rVV10 levels of a slab (128 atoms): 101 s on 16 vCPUs (AMD EPYC)."]}